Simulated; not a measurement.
{"formula": "Rb3PbMn2Br9", "space_group": "P-3m1", "property": "altermagnetism and spin splitting", "method": {"name": "r²SCAN+U+rVV10 (U = 1.7 eV on Mn)", "program": "dft", "known_error": "Its classing of a given order agreed with a second analysis for all 137 antiferromagnets in our tests, so it is as sure as the calculated order and structure."}, "notes": ["In the calculated order, spins are opposed in all of the Mn–Mn pairs at 5.37 Å and in none at 7.74 Å. The real crystal's pattern can be another.", "The values leave out spin–orbit coupling.", "The remaining notes are on the crystal's structure and ground state.", "In our tests on five chlorides and bromides, the gap in r²SCAN with a U was up to 1.5 eV too narrow.", "With spin–orbit coupling a gap in r²SCAN+U+rVV10 is usually too narrow, so it needn't be nearer the real one than the gap without.", "r²SCAN+U+rVV10 can choose the wrong magnetic order, or give one to a crystal that really has none."], "caution": "The crystal's structure or ground state is in some doubt; see the notes after the results.", "structure": {"cell": {"a": 7.74, "c": 9.637}, "sites": [["Rb", "1a", 0, 0, 0], ["Rb", "2d", "1/3", "2/3", 0.318], ["Pb", "1b", 0, 0, 0.5], ["Mn", "2d", "1/3", "2/3", 0.8453], ["Br", "3e", 0.5, 0, 0], ["Br", "6i", 0.1738, 0.8262, 0.6839]], "relaxed_in": "r²SCAN+U+rVV10 (U = 1.7 eV on Mn)", "starting_structure": "a calculated one from the Alexandria database"}, "values": {"is_altermagnet": false, "largest_spin_moment_within_a_sphere_μB": 4.51}, "ground_state": {"method": "r²SCAN+U+rVV10", "program": "dft", "energy_above_hull_meV_per_atom": 45, "magnetic_order": "antiferromagnetic"}, "notes_on_the_results": {"notes": ["It isn't an altermagnet, since an inversion takes one spin's atoms to the other's, which makes the two spins' bands the same at every k-point. None of the orders that were searched is one.", "The remaining notes are on the crystal's structure and ground state.", "In rougher runs, whose k-points may differ, another magnetic order lies only 1.6 meV per Mn above the one that is given, and has a gap in r²SCAN+U+rVV10 that is about 0.4 eV narrower."]}}